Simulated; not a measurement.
{"material": "amorphous Si₁₁S₅₀Se₃₉", "family": "infrared chalcogenide glasses", "design": {"base": "S", "second": "Se", "second_percent": 39, "third": "Si", "third_percent": 11, "fourth": null, "fourth_percent": 0}, "nominal_atomic_percent": {"S": 50.0, "Se": 39.0, "Si": 11.0}, "method": "One cell of this glass, which learned potentials quenched from the melt and DFT then relaxed. One cell's values scatter about the glass's. The melts were cooled under a load, which was chosen to bring six trial glasses near their measured densities. So fast a quench leaves more disorder than a real glass has, and the composition may really crystallise or unmix. VASP then calculated the cells in r²SCAN+rVV10 at one k-point, without spin. A cell counts as relaxed if no force is over 0.15 eV/Å. A learned potential proposes how the ions follow a strain or a field, and directions in which it slides are pinned. That can leave one cell's modulus a fifth too high. The moduli are Voigt's averages, an upper bound. Neighbours are counted within 0.4 Å of the sum of their covalent radii but not across four-membered rings, and their means are over the atoms. The mean bond length averages each kind of bond's median. The formation energy is from the elements' crystals and molecules, whose runs had their own cutoff and k-meshes, with no correction. The electrons' responses are plain r²SCAN's. The spectrum is of independent electrons on a finer mesh, with the empty bands raised by HSE06's shift. Tauc's line is fitted where α is 100,000 to 400,000 per cm. The index is at 1550 nm, from that spectrum alone. The index leaves out the defects' absorption, below the Tauc gap or under 0.25 eV in r²SCAN. A nearly gapless cell's index can be a fifth from the others'.", "check_against_measurements": {"summary": "Against measurements on chalcogenide films and glasses, this method's mean error, and its root-mean-square error in a change, were: density 3% low and 4% (32 cases, and 1 with no value); Young's modulus 14% low and 20% (32 cases); index 7% high and 11% (18 cases); dielectric constant κ 4% high and 24% (8 cases, and 2 with no value); Tauc gap 22% low and 29% (27 cases). Over amorphous materials of all sorts, they were 1% high and 2% for 50 bond lengths, and 1% high and 13% for 53 coordination numbers. Between like materials the Tauc gap did no better than predicting no change. There were too few cases to judge dielectric constant κ. No formation energy or thermal conductivity was compared.", "properties": {"density": {"bar": "met", "least_change_taken_as_resolved": "10%"}, "Young's modulus": {"bar": "missed, with an error in a change of 20%, against a bar of 13% and 44% for predicting no change", "least_change_taken_as_resolved": "22%"}, "refractive index": {"bar": "missed, with an error in a change of 11%, against a bar of 3.5% and 22% for predicting no change", "least_change_taken_as_resolved": "13%"}, "mean bond length": {"bar": "missed, with an error in a change of 2.7% among films, against a bar of 2% and 22% for predicting no change", "least_change_taken_as_resolved": "4%"}, "mean coordination number": {"bar": "missed, with an error in a change of 13% (15% among films), against a bar of 10% and 69% for predicting no change", "least_change_taken_as_resolved": "17%"}}, "failed": {"Tauc gap, between like materials": "an error in a change of 29%, against a bar of 9% and 24% for predicting no change"}}, "atoms_in_the_cell": {"S": 50, "Se": 39, "Si": 11}, "density_g_per_cm3": 2.864, "youngs_modulus_gpa": 8.113, "mean_coordination": 2.22, "mean_bond_length_angstrom": 2.196, "formation_energy_ev_per_atom": -0.114, "bulk_modulus_gpa": 8.2, "shear_modulus_gpa": 3.038, "failures": [], "structure_from_the_learned_potential": {"cubic_cell_side_angstrom": 14.277, "positions_angstrom": {"S": [[5.696, 6.11, 10.561], [2.383, 14.128, 3.816], [0.5, 2.187, 5.705], [5.822, 4.741, 4.975], [12.006, 11.696, 10.437], [9.438, 2.029, 13.833], [5.116, 9.583, 10.75], [6.364, 6.07, 14.24], [11.679, 2.851, 7.278], [11.199, 7.152, 14.139], [13.132, 7.433, 13.516], [1.454, 1.489, 7.45], [2.416, 9.046, 13.02], [11.796, 7.362, 10.043], [11.053, 11.063, 13.895], [12.408, 4.676, 6.662], [8.841, 0.696, 3.027], [13.447, 6.161, 9.752], [7.838, 7.07, 0.951], [1.984, 3.172, 2.418], [8.667, 2.87, 5.56], [1.615, 4.59, 7.861], [10.939, 7.589, 1.865], [6.319, 10.387, 2.058], [0.735, 6.624, 10.964], [13.617, 9.704, 1.74], [6.722, 4.001, 8.273], [5.109, 7.59, 13.586], [4.525, 1.601, 12.625], [2.101, 11.12, 10.522], [5.637, 1.414, 4.334], [0.281, 2.443, 1.623], [5.495, 0.427, 9.473], [6.828, 0.194, 0.235], [4.889, 2.986, 5.529], [12.853, 9.453, 4.94], [14.175, 5.841, 14.17], [9.168, 10.486, 0.147], [0.84, 2.895, 8.803], [0.926, 8.668, 7.075], [12.609, 14.256, 0.285], [11.933, 6.208, 2.961], [5.856, 0.217, 7.497], [0.657, 11.086, 1.121], [2.243, 9.73, 4.303], [2.706, 13.674, 0.679], [13.861, 2.283, 12.086], [8.014, 10.427, 12.756], [0.049, 11.542, 13.425], [7.322, 7.202, 2.935]], "Se": [[8.531, 13.972, 11.246], [0.424, 5.738, 4.594], [5.537, 8.531, 2.975], [4.115, 13.276, 6.747], [4.444, 11.362, 7.983], [1.484, 3.268, 12.527], [9.24, 13.728, 7.157], [6.844, 11.94, 3.497], [2.723, 6.118, 4.948], [0.505, 12.255, 6.308], [6.462, 13.041, 10.576], [8.266, 8.399, 11.747], [3.611, 12.603, 13.293], [14.013, 0.183, 12.822], [11.16, 4.174, 2.231], [12.801, 2.794, 3.062], [11.73, 8.843, 8.419], [0.417, 13.188, 4.121], [3.039, 2.119, 11.114], [10.764, 13.352, 13.823], [12.227, 13.706, 9.55], [12.285, 10.73, 3.233], [2.5, 7.377, 9.773], [1.374, 6.674, 1.434], [9.582, 2.778, 10.178], [7.31, 3.521, 2.022], [6.363, 2.863, 12.176], [13.304, 10.362, 9.258], [8.923, 11.226, 4.437], [8.02, 7.416, 8.149], [11.567, 13.513, 7.306], [9.037, 4.935, 10.987], [9.006, 6.147, 6.405], [11.807, 2.819, 9.475], [4.576, 7.993, 6.878], [2.802, 4.883, 1.201], [3.602, 12.795, 2.597], [5.675, 10.017, 6.48], [8.588, 11.514, 6.727]], "Si": [[6.037, 7.888, 11.688], [1.976, 11.102, 12.66], [2.588, 8.221, 5.786], [7.746, 1.147, 12.817], [7.576, 2.206, 3.861], [7.466, 5.617, 9.46], [0.523, 10.108, 5.556], [3.008, 9.219, 10.975], [8.148, 1.571, 1.205], [7.483, 4.467, 6.333], [0.199, 4.256, 6.272]]}}, "structure_relaxed_by_dft": {"cubic_cell_side_angstrom": 14.25, "positions_angstrom": {"S": [[6.0, 6.062, 10.622], [2.181, 14.033, 3.966], [0.482, 2.244, 5.802], [5.726, 4.561, 5.253], [11.538, 11.869, 10.359], [9.271, 2.106, 13.806], [5.374, 9.51, 10.713], [6.797, 6.199, 0.17], [11.649, 3.22, 7.148], [10.966, 7.252, 0.464], [12.506, 6.424, 13.32], [1.458, 1.762, 7.615], [2.79, 9.189, 13.188], [11.944, 7.407, 9.932], [11.084, 11.157, 14.053], [12.56, 4.97, 6.615], [8.788, 0.602, 2.935], [13.635, 6.261, 9.962], [7.805, 7.239, 1.613], [2.568, 3.542, 2.119], [8.775, 2.848, 5.45], [1.87, 4.9, 7.446], [11.662, 6.752, 2.252], [6.146, 10.514, 1.961], [0.744, 7.047, 11.277], [13.707, 9.475, 1.531], [7.123, 3.826, 8.377], [5.557, 7.665, 13.609], [4.337, 1.773, 12.621], [2.333, 11.067, 10.556], [5.696, 1.234, 4.555], [1.006, 2.407, 1.487], [5.038, 0.301, 9.616], [6.73, 0.148, 0.158], [5.123, 2.701, 5.943], [12.813, 9.125, 4.754], [13.727, 5.42, 0.217], [9.16, 10.583, 0.113], [1.072, 3.44, 8.698], [0.95, 8.438, 6.949], [12.629, 0.047, 0.254], [10.834, 4.949, 2.895], [5.327, 0.064, 7.62], [0.612, 11.081, 1.062], [2.128, 9.876, 4.288], [2.513, 13.771, 0.732], [13.746, 2.331, 11.941], [8.229, 10.53, 12.556], [0.104, 11.461, 13.313], [6.618, 7.342, 3.266]], "Se": [[8.328, 14.195, 11.056], [0.397, 5.646, 4.17], [4.999, 8.819, 2.754], [3.701, 12.938, 6.949], [4.396, 10.996, 7.987], [1.306, 3.497, 12.372], [8.807, 13.789, 7.195], [6.673, 12.038, 3.441], [2.677, 6.202, 4.43], [0.128, 12.068, 6.367], [6.285, 13.069, 10.673], [8.598, 8.51, 11.603], [3.551, 12.809, 13.33], [13.959, 0.258, 12.697], [11.625, 3.219, 1.816], [13.544, 2.37, 2.914], [12.03, 8.962, 8.366], [0.199, 13.068, 4.21], [2.98, 2.457, 11.027], [10.746, 13.435, 13.869], [11.805, 13.892, 9.538], [12.192, 10.276, 2.963], [2.638, 7.329, 10.073], [1.196, 6.729, 1.045], [9.998, 2.838, 10.288], [7.062, 3.392, 2.112], [6.196, 3.004, 12.307], [13.18, 10.639, 9.518], [8.713, 11.281, 4.436], [8.078, 7.342, 8.082], [11.143, 13.844, 7.275], [9.317, 4.97, 11.046], [9.006, 6.134, 6.273], [12.093, 2.989, 9.307], [4.59, 7.788, 6.477], [2.9, 5.217, 0.653], [3.405, 12.836, 2.618], [5.667, 9.867, 6.357], [8.327, 11.529, 6.726]], "Si": [[6.395, 7.875, 11.659], [2.109, 11.138, 12.682], [2.54, 8.186, 5.537], [7.584, 1.235, 12.779], [7.565, 2.07, 3.894], [7.734, 5.546, 9.469], [0.385, 9.954, 5.542], [3.289, 9.223, 11.116], [8.002, 1.535, 1.19], [7.57, 4.37, 6.351], [0.311, 4.394, 6.049]]}}, "run_times": ["melt and quench on a learned NEP in LAMMPS, and an anneal on PET-MAD-S 1.6, 6 runs (100 atoms): 902 to 1,665 s each on 4 vCPUs (AMD EPYC).", "r²SCAN+rVV10 relaxation in VASP, 6 runs (100 atoms): 304 to 2,735 s each on 16 vCPUs (AMD EPYC, Intel Xeon).", "r²SCAN response to a field in VASP, 4 runs (100 atoms): 1,771 to 2,663 s each on 16 vCPUs (AMD EPYC).", "r²SCAN+rVV10 force constants in VASP, 4 runs (100 atoms): 668 to 1,065 s each on 16 vCPUs (AMD EPYC).", "r²SCAN+rVV10 elastic constants in VASP, 5 runs (100 atoms): 752 to 2,682 s each on 16 vCPUs (AMD EPYC, Intel Xeon).", "HSE06 levels in VASP, 4 runs (100 atoms): 183 to 306 s each on 16 vCPUs (AMD EPYC).", "r²SCAN optical spectrum in VASP, 4 runs (100 atoms): 454 to 725 s each on 16 vCPUs (AMD EPYC, Intel Xeon).", "r²SCAN+rVV10 elastic constants in VASP, with no result: 810 s on 16 vCPUs (Intel Xeon)."]}